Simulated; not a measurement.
{"formula": "K3AgCu2Cl8", "space_group": "C2/m", "property": "magnetic ordering temperature, exchange couplings and magnons", "method": {"name": "r²SCAN+U+rVV10 (U = 3 eV on Cu) fit to collinear orders' energies, with a classical Monte Carlo", "program": "The DFT code and UppASD 6.0.2", "known_error": "Our tests had too few crystals with such spins to give its error."}, "notes": ["The couplings are from the energies of collinear orders, with the relaxed crystal held. 19 runs were made, in cells of up to 28 atoms. The k-meshes have 24 to 48 points.", "The Curie–Weiss temperature is much rougher than an ordering temperature, and can have the wrong sign where couplings compete.", "With the same couplings, quantum spins S would have mean-field and Curie–Weiss temperatures (S + 1)/S times as large as these classical ones.", "With a U the couplings and magnons may still be too strong. Classical spins order too low, which can hide that in the temperature.", "The remaining notes are on the crystal's structure and ground state.", "In our tests on five chlorides and bromides, the gap in r²SCAN with a U was up to 1.5 eV too narrow.", "r²SCAN+U+rVV10 can choose the wrong magnetic order, or give one to a crystal that really has none.", "Where Cu is beyond divalent, the gap and the moments can be false: r²SCAN with a U gave both to LaCuO₃, whose films are paramagnetic metals (Wang et al., arXiv:2504.07369, 2025)."], "caution": "Some of these results are doubtful; see the notes after them.", "structure": {"cell": {"a": 12.157, "b": 7.031, "c": 8.612, "beta": 90.4}, "sites": [["K", "2a", 0, 0, 0], ["K", "4i", 0.3449, 0, 0.385], ["Ag", "2c", 0, 0, 0.5], ["Cu", "4i", 0.3396, 0, 0.8197], ["Cl", "4i", 0.1753, 0, 0.651], ["Cl", "4i", 0.2712, 0, 0.0511], ["Cl", "8j", 0.0666, 0.2662, 0.2928]], "relaxed_in": "r²SCAN+U+rVV10 (U = 3 eV on Cu)", "starting_structure": "a calculated one from the Alexandria database"}, "values": {"neel_temperature_K": null}, "ground_state": {"method": "r²SCAN+U+rVV10", "program": "dft", "energy_above_hull_meV_per_atom": 70, "magnetic_order": "antiferromagnetic"}, "notes_on_the_results": {"notes": ["The fit is too poor for any of the figures below to be given as a value. Such a misfit comes from couplings of more than two spins, from orbitals that are filled differently in different orders, or from longer couplings than could be fitted.", "They are fitted to E = −Σ J e·e over pairs of unit vectors, so a positive J favours parallel spins. There are 7 couplings, out to 8.6 Å, which take in those of longer bonds. Of the couplings, 6 are too small to tell from none, and taken as none. The fit has no separate term for one bond within that reach, at 8.61 Å, so its coupling is either missing or taken in by others. The fit misses the energies by 8.2 meV per spin, where those energies span 20 meV per spin. The spins are Cu 1.0 μB, by the orders' net moments.", "The chief couplings in meV, each with the first atom's number of such neighbours and how their spins lie: Cu–Cu −4.06 (1 at 6.77 Å, opposed).", "All of one atom's couplings add up to: Cu +4.06 meV. In such a sum each counts as positive where it favours this order. In the model, parallel spins lie 4.1 meV per spin above this order, with the structure held.", "In the model this order is stable against every small turn, so no spiral, canting or other order lies lower.", "In a classical Monte Carlo (UppASD) it is disordered even at a twenty-fifth of the 16 K of mean field, so no ordering temperature or magnons are given. Its couplings of over a twentieth of the strongest join the spins only into small groups. The Curie–Weiss temperature is −16 K for these classical spins.", "The remaining notes are on the crystal's structure and ground state.", "The crystal's relaxation moved far from the starting structure.", "The crystal's relaxation began in space group P-3m1 with 14 atoms in the primitive cell, and didn't keep that symmetry."]}, "run_times": {"this_property": ["r²SCAN+U+rVV10 single point, 19 runs (spin-polarised): from 7 s (14 atoms, 48 k-points) to 62 s (28 atoms, 24 k-points) on 16 vCPUs, summing to 11 min.", "UppASD, classical Heisenberg Monte Carlo temperature scan with the model's ground state and spin waves (2 spins and 1 coupling per cell, supercells of some thousands of spins): 7 s on 16 vCPUs (AMD EPYC).", "Together these used 3.0 vCPU-hours."]}}